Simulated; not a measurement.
{"formula": "Cu8O8(NO3)", "space_group": "Fmm2", "property": "lattice thermal conductivity", "of": {"temperature_K": 300}, "method": {"name": "harmonic phonons by finite displacements in r²SCAN", "program": "Our DFT code for the forces and phonopy 4.13 for the interpolation, with our own scripts for the force constants and sums", "known_error": "In our tests of r²SCAN, 11 of 136 crystals with a measured structure had an imaginary mode, and in 7 crystals whose lowest mode was at 20i to 73i cm⁻¹, VASP's lay within 9 cm⁻¹ of it."}, "notes": ["Its magnetic state has less symmetry than its space group, as has any distortion that comes with it, which can split modes, and where it makes two kinds of one named point, the softer is listed.", "The electrons are smeared by 0.15 eV, which weakens any anomaly that comes from the Fermi surface.", "The k-points can move a metal's low modes far: in our tests a denser mesh raised one by half in one metal, and made a large imaginary one real in another.", "The spectrum is that of this magnetic state, and weak moments that the real metal lacks could hide an instability.", "Wavevectors q are in the reciprocal axes of the conventional cell.", "The remaining notes are on the crystal's structure and ground state.", "Without a U, r²SCAN can turn an insulating oxide or halide with moments into a metal.", "r²SCAN can give a metal moments that are too large, or that the real one lacks, and can choose the wrong order."], "caution": "The crystal's structure or ground state is in some doubt; see the notes after the results.", "structure": {"cell": {"a": 8.898, "b": 9.325, "c": 10.124}, "sites": [["Cu", "4a", 0, 0, 0], ["Cu", "4a", 0, 0, 0.2346], ["Cu", "8b", 0.25, 0.25, 0.1145], ["Cu", "8c", 0, 0.2482, 0.8621], ["Cu", "8d", 0.2492, 0, 0.3641], ["N", "4a", 0, 0, 0.6252], ["O", "4a", 0, 0, 0.7497], ["O", "8c", 0, 0.1168, 0.5655], ["O", "16e", 0.1483, 0.1431, 0.2566], ["O", "16e", 0.148, 0.14, 0.9735]], "relaxed_in": "r²SCAN", "starting_structure": "a calculated one from the Materials Project"}, "values": {"conductivity_W_per_m_K": null}, "ground_state": {"method": "r²SCAN", "program": "our DFT code", "energy_above_hull_meV_per_atom": 50, "magnetic_order": "ferrimagnetic", "kind_of_order_is_decided_in_this_method": false}, "notes_on_the_results": {"notes": ["No conductivity was calculated, since the Boltzmann equation needs every phonon to be real.", "There are imaginary modes at 2 of the 6 wavevectors that were calculated. The lowest calculated mode is 40i cm⁻¹ at the zone-boundary point q = (1, 0, 0). It has 97% of its kinetic energy on O, and moves the atoms mostly along a. O moves furthest. So in r²SCAN the crystal would distort at 0 K, but that functional can invent such a mode in a magnetic metal. In our test it gave a stable ferromagnet (hcp Co) a mode of about 250i cm⁻¹ in two codes, where PBEsol has a real one at 266 cm⁻¹.", "The remaining notes are on the crystal's structure and ground state.", "The magnetic order is undecided, since the lowest states are too close to rank with confidence."]}, "run_times": {"this_property": ["Our DFT code, r²SCAN single point, 514 runs (spin-polarised): from 54 s (20 atoms, 6×6×6 k-mesh) to 22 min (40 atoms, 256 k-points) on 16 vCPUs (Intel Xeon), summing to 42 h.", "phonopy, phonon spectrum and thermal properties from given force constants (20 atoms): 3 s on 4 vCPUs (Intel Xeon).", "phonopy, phonon density of states from given force constants (20 atoms): 2 s on 4 vCPUs (Intel Xeon).", "Together these used 669 vCPU-hours."]}}